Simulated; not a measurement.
{"formula": "CeAsO3", "space_group": "P2_1/c", "property": "refractive index and optical absorption", "method": {"name": "r²SCAN+U by independent particles, moved to HSE06's gap, without excitons, local fields, phonons or spin–orbit coupling", "program": "dft", "known_error": "We have no test on magnets, and in our tests on 54 other crystals with direct gaps over 1.2 eV, it missed the refractive index measured below the gap by 3% on average."}, "notes": ["Spin–orbit coupling, which is left out, splits a partly filled f shell, and may change the gap and this spectrum markedly.", "The onsets share the error of HSE06's gap. We have no test on such magnets, and in our tests on 44 magnetic insulators of 3d metals HSE06 missed the measured gap by 0.7 eV on average.", "Coordinates of k are in the reciprocal axes of the conventional cell.", "The remaining notes are on the crystal's structure and ground state.", "In our tests on UO₂, CeO₂ and CeF₃, the gap in r²SCAN+U was about 1 to 3 eV too narrow (against the measured gaps in Chen and Kaltsoyannis, J. Phys. Chem. C 126, 11426, 2022; Lukens et al., Chemical Science, 2023; and Itoh et al., Journal of Luminescence, 2009).", "r²SCAN+U can choose the wrong magnetic order, or give one to a crystal that really has none."], "caution": "Some of these results are doubtful; see the notes after them.", "values": {"refractive_index_at_long_wavelengths": 1.98, "electronic_permittivity": 3.94, "refractive_index_at_589_nm": 2.02, "refractive_index_at_589_nm_by_polarisation": {"along b": 2.0, "at 34° from a": 2.01, "at 47° from c": 2.05}, "birefringence_at_long_wavelengths": 0.045, "birefringence_at_589_nm": 0.049, "abbe_number": 41, "onset_of_direct_absorption_at_1_per_μm_eV": 4.0, "onset_above_band_gap_eV": 0.17, "onset_of_direct_absorption_at_10_per_μm_eV": 6.07, "direct_absorption_at_589_nm_per_μm": 0, "efficiency_of_an_ideal_solar_cell_0.5_μm_thick_by_direct_absorption_percent": 0.0}, "structure": {"cell": {"a": 9.097, "b": 7.835, "c": 8.286, "beta": 103.49}, "sites": [["Ce", "4e", 0.0123, 0.1881, 0.343], ["Ce", "4e", 0.4033, 0.1638, 0.7761], ["As", "4e", 0.205, 0.5173, 0.5485], ["As", "4e", 0.3122, 0.5896, 0.9379], ["O", "4e", 0.1115, 0.6076, 0.9114], ["O", "4e", 0.1321, 0.1726, 0.1173], ["O", "4e", 0.1557, 0.0322, 0.8321], ["O", "4e", 0.3125, 0.1364, 0.4577], ["O", "4e", 0.3805, 0.6339, 0.148], ["O", "4e", 0.395, 0.0383, 0.0887]], "relaxed_in": "r²SCAN+U (U = 1 eV on Ce)", "starting_structure": "a calculated one from the Materials Project"}, "ground_state": {"method": "r²SCAN+U", "program": "dft", "energy_above_hull_meV_per_atom": 6, "magnetic_order": "ferromagnetic", "kind_of_order_is_decided_in_this_method": false}, "notes_on_the_results": {"notes": ["Every transition is moved up by 2.01 eV, which makes the least direct gap 3.84 eV, as in HSE06. That is also its band gap, to within 0.02 eV.", "The transition across r²SCAN+U's least direct gap, at the zone-boundary point k = (0.5, 0, 0), is forbidden or nearly so: its Kane energy 2|p|²/m is under 0.01 eV. The first transition at that point whose mean Kane energy is 1 eV or more lies 2.49 eV higher.", "Some polarisation reaches 1 per μm at 3.97 eV, and at 4.07 eV all of them do, a spread of 0.10 eV. The first polarisation lies at 17° from c and the last at 41° from c, 57° apart.", "Up to 11 eV, the mean ε₂, smoothed by 0.1 eV, has a peak of 3.4 at 6.9 eV.", "The shift exceeds the gap that it corrects, so the strength of the absorption near the edge is uncertain. Where that absorption is strong, the index is uncertain too, even at long wavelengths. In a magnet one shift for all transitions is crude, and those within an ion's own shell, which colour many such crystals, are missing. r²SCAN+U misplaces the f levels of Ce, so the transitions from or to them are unreliable.", "The remaining notes are on the crystal's structure and ground state.", "Learned potentials relaxed some other structures of this formula and put them higher, and DFT didn't calculate them, so one may still be lower.", "The magnetic order is undecided, since the lowest states are too close to rank with confidence."]}, "run_times": {"this_property": ["HSE06 single point with band energies (40 atoms, 18 k-points, bands at 7 k-points, spin-polarised): 27 min on 32 vCPUs (AMD EPYC).", "r²SCAN+U single point with independent-particle optics, 2 runs (40 atoms, 72 k-points, spin-polarised): 6.3 min (1 k-point for the optics, 153 empty bands) and 42 min (218 empty bands, k·p interpolation between the k-points) on 16 vCPUs (AMD EPYC).", "Together these used 27 vCPU-hours."]}}